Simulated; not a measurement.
{"material": "amorphous Sr₀.₉Si₀.₁O₀.₉₄N₀.₁ on monolayer WS₂", "family": "amorphous insulators on monolayer channels", "design": {"channel": "WS2", "host": "Sr", "guest": "Si", "share": 0.1, "nitrogen": 0.1}, "what": "one periodic stack of amorphous Sr₀.₉Si₀.₁O₀.₉₄N₀.₁ and monolayer WS₂, with two interfaces", "formula": "Sr49W12H8N6O56S24Si6", "method": "A stack is periodic, with one perfect trigonal prismatic sheet of 12 formula units between the two faces of a film of the insulator. The film was melted and quenched alone by the learned potential PET-MAD, with every mass set to 25 u, and four hydrogens on each face, which extra anions balance (two H₂O in an oxide). Restraints kept it within 21 Å, the anions apart, and each hydrogen on an anion near its face. That potential, with D3's dispersion, laid the sheet on the film and set the stack's height. Then r²SCAN+rVV10 relaxed its atoms for up to about eight steps at Γ, and r²SCAN at one other k-point lined up the sheet and the film's middle by the potentials at their atoms. The insulator's edges are medians over 5 cells of the glass alone, which PET-MAD quenched and r²SCAN relaxed. They are from PBE0 with 1/ε∞ of exact exchange, in one snapshot of PET-MAD's zero-point and 300 K vibrations. The sheet is cut from the 2H crystal, as r²SCAN+rVV10 relaxes that. Its edges are the free sheet's in HSE06, each moved as spin–orbit coupling moves r²SCAN's. The code is our DFT code, but for the crystal, the spin–orbit shifts and the glass's ε∞, which are VASP's.", "check_against_measurements": {"summary": "This method failed its check, against 20 barriers for holes by photoemission on MoS₂ and WS₂ of one or more layers. A change of insulator was 1.31 eV off (root mean square), where 0.5 was allowed and predicting no change gives 1.28. The values were 1.0 eV off, and the worst, one each of TiO₂ and ZnO, 2.5 eV. Three changes of channel on silica were 0.95 eV off, against 0.57. Six conduction edges by internal photoemission were from 0.4 eV too low to 1.4 eV too high. These figures are from before hydrogen was tethered to the anions in the melt. The channel's gap, which the barrier for electrons subtracts, is unchecked, as are the density, the permittivity and the bonds.", "properties": {}}, "caveats": ["The barriers rest on the dipoles of the film's faces, which the potential and the assumed amount of hydrogen set, and the standard errors leave that out. The potential feels no long-range field, and nothing keeps a film unpolarised. So a stack's barriers are for the film's middle, between faces whose own can differ by 2 eV. An insulator that is grown on a sheet may meet it quite differently, and its screening of the sheet's gap isn't included.", "A stack has a gap if r²SCAN gives it over 0.3 eV at its one k-point. The others are averaged in, and the mean is unsound if they are the majority.", "By our own rule, a cell is partly crystallised if its cations' strongest Bragg peak is over half a perfect crystal's. Glassy ones have 0.15 to 0.4 of it, and some lie between.", "The hybrid's gaps of these glasses can miss those of real films by about 2 eV either way. Silica's is 9.9 eV against a measured 8.9 (Afanas'ev and Stesmans, 2000).", "The quick quench leaves defects in some films, such as molecules of water, or silicon with under four anions."], "this_stack": {"electron_barrier_ev": null, "hole_barrier_ev": null, "r2scan_gap_at_one_k_point_ev": 0.085}, "mean_of_all_stacks": {"electron_barrier_ev": null, "hole_barrier_ev": null, "percent_with_a_gap": 12.5}, "partly_crystallised": false, "strongest_bragg_peak_of_the_cations": 0.264, "closest_pair_across_without_hydrogen": {"atoms": "S–O", "angstrom": 3.0}, "hydrogens_on_no_anion": 0, "oxygens_with_two_or_more_hydrogens": 0, "silicons_with_under_four_anions": 0, "quench_ps": 14.7, "structure_from_learned_potential": {"lattice_angstrom": [[10.97, 0.0, 0.0], [-5.485, 9.5, 0.0], [0.0, 0.0, 27.886]], "sites_fractional": [["W", 0.1623, 0.6288, 0.0454], ["S", 0.8306, 0.2996, 0.9884], ["S", 0.8356, 0.298, 0.0997], ["W", 0.3322, 0.9664, 0.0458], ["S", 0.9977, 0.6319, 0.9895], ["S", 0.9982, 0.6313, 0.1025], ["W", 0.1668, 0.1307, 0.0447], ["S", 0.8304, 0.7963, 0.9905], ["S", 0.8334, 0.8016, 0.1026], ["W", 0.3309, 0.4645, 0.0465], ["S", 0.9984, 0.1302, 0.9881], ["S", 0.9994, 0.1339, 0.0972], ["W", 0.5002, 0.7998, 0.0471], ["S", 0.1691, 0.468, 0.9884], ["S", 0.163, 0.463, 0.1016], ["W", 0.498, 0.2977, 0.0464], ["S", 0.165, 0.9623, 0.9893], ["S", 0.1651, 0.9659, 0.102], ["W", 0.666, 0.6331, 0.0475], ["S", 0.3327, 0.2985, 0.9901], ["S", 0.3296, 0.2965, 0.1023], ["W", 0.8295, 0.9633, 0.045], ["S", 0.4997, 0.6339, 0.9923], ["S", 0.4973, 0.631, 0.1035], ["W", 0.6649, 0.1311, 0.0453], ["S", 0.3326, 0.7981, 0.9905], ["S", 0.3278, 0.7948, 0.1004], ["W", 0.8328, 0.4664, 0.0457], ["S", 0.4983, 0.1322, 0.9896], ["S", 0.4997, 0.1322, 0.1022], ["W", 0.9982, 0.7978, 0.0464], ["S", 0.6649, 0.4664, 0.9908], ["S", 0.6655, 0.465, 0.1026], ["W", 0.0007, 0.3014, 0.0433], ["S", 0.663, 0.9636, 0.9893], ["S", 0.6671, 0.9675, 0.1026], ["N", 0.1795, 0.8389, 0.2366], ["Si", 0.6207, 0.8146, 0.8106], ["O", 0.0518, 0.6629, 0.6833], ["N", 0.8392, 0.3895, 0.2732], ["Sr", 0.6048, 0.1437, 0.4213], ["O", 0.3862, 0.6567, 0.6882], ["O", 0.3434, 0.8414, 0.5662], ["Sr", 0.8799, 0.9925, 0.8733], ["Sr", 0.9803, 0.2484, 0.2701], ["Sr", 0.3707, 0.84, 0.7333], ["Sr", 0.4126, 0.9282, 0.1947], ["N", 0.7094, 0.9609, 0.4048], ["Si", 0.057, 0.6676, 0.7427], ["O", 0.7856, 0.1448, 0.4818], ["O", 0.1572, 0.1257, 0.2949], ["Sr", 0.8207, 0.4079, 0.5019], ["O", 0.7244, 0.2869, 0.5758], ["Sr", 0.9357, 0.6785, 0.4071], ["Si", 0.555, 0.8016, 0.4102], ["O", 0.8787, 0.3116, 0.7068], ["N", 0.4847, 0.2803, 0.2165], ["O", 0.4613, 0.1114, 0.7393], ["O", 0.4674, 0.4786, 0.9001], ["O", 0.7165, 0.9705, 0.5987], ["Sr", 0.5231, 0.3321, 0.5608], ["O", 0.7145, 0.3838, 0.3936], ["Sr", 0.1472, 0.1627, 0.6424], ["O", 0.4645, 0.7707, 0.3595], ["Sr", 0.9275, 0.6627, 0.2713], ["O", 0.7304, 0.6216, 0.6748], ["O", 0.9684, 0.9981, 0.6995], ["O", 0.602, 0.6705, 0.7838], ["O", 0.4854, 0.8359, 0.8029], ["Sr", 0.8219, 0.8505, 0.6382], ["Sr", 0.9545, 0.0392, 0.3574], ["O", 0.4603, 0.8092, 0.4555], ["O", 0.8215, 0.2002, 0.8572], ["O", 0.9837, 0.6356, 0.5635], ["O", 0.2999, 0.2894, 0.4183], ["Sr", 0.7354, 0.1639, 0.6448], ["O", 0.4278, 0.0397, 0.3593], ["Sr", 0.2838, 0.8157, 0.4054], ["O", 0.9764, 0.084, 0.4527], ["Sr", 0.5945, 0.3135, 0.3111], ["O", 0.2434, 0.4515, 0.2481], ["O", 0.0106, 0.9489, 0.5823], ["Sr", 0.9664, 0.1696, 0.7571], ["O", 0.1434, 0.8343, 0.7592], ["Sr", 0.2393, 0.1034, 0.4744], ["O", 0.361, 0.0678, 0.8761], ["O", 0.148, 0.5934, 0.7588], ["Sr", 0.2798, 0.6717, 0.2877], ["Sr", 0.7384, 0.3359, 0.1965], ["N", 0.4886, 0.161, 0.2285], ["Sr", 0.8519, 0.7903, 0.7502], ["O", 0.1257, 0.3528, 0.595], ["Sr", 0.7045, 0.3845, 0.7403], ["Sr", 0.842, 0.5098, 0.6311], ["O", 0.115, 0.843, 0.46], ["Sr", 0.2892, 0.2611, 0.865], ["O", 0.7382, 0.6898, 0.2393], ["Si", 0.4525, 0.1184, 0.6804], ["Sr", 0.2174, 0.0911, 0.749], ["O", 0.2656, 0.4955, 0.5143], ["Sr", 0.5652, 0.0365, 0.5359], ["Sr", 0.6735, 0.5687, 0.852], ["O", 0.9203, 0.8026, 0.3424], ["Sr", 0.9116, 0.7782, 0.5182], ["O", 0.2631, 0.2593, 0.5451], ["Sr", 0.5674, 0.1218, 0.8279], ["Sr", 0.5381, 0.6651, 0.5074], ["Sr", 0.1403, 0.8538, 0.8517], ["O", 0.5975, 0.3459, 0.8157], ["O", 0.9875, 0.1158, 0.2016], ["O", 0.6771, 0.539, 0.5076], ["O", 0.0559, 0.3045, 0.3561], ["O", 0.2925, 0.0669, 0.6631], ["O", 0.9065, 0.5978, 0.771], ["O", 0.1152, 0.6871, 0.3441], ["O", 0.1691, 0.6724, 0.8789], ["O", 0.8024, 0.0073, 0.2904], ["Si", 0.2659, 0.4053, 0.5608], ["Sr", 0.2838, 0.34, 0.3355], ["Sr", 0.4743, 0.49, 0.6748], ["Sr", 0.3357, 0.5298, 0.7711], ["Sr", 0.5911, 0.9909, 0.3107], ["Sr", 0.201, 0.1008, 0.2152], ["Sr", 0.1786, 0.67, 0.5119], ["O", 0.5823, 0.6696, 0.419], ["O", 0.4904, 0.9998, 0.6607], ["Sr", 0.1974, 0.9439, 0.3174], ["O", 0.5213, 0.4815, 0.3105], ["Sr", 0.6757, 0.7266, 0.3236], ["O", 0.087, 0.0679, 0.822], ["Sr", 0.4733, 0.7889, 0.6195], ["Si", 0.8036, 0.015, 0.4572], ["O", 0.5618, 0.2793, 0.662], ["Sr", 0.03, 0.4718, 0.8387], ["Sr", 0.9454, 0.4351, 0.3607], ["O", 0.9027, 0.772, 0.8797], ["O", 0.0245, 0.5146, 0.4468], ["O", 0.7689, 0.9457, 0.7909], ["Sr", 0.1624, 0.8468, 0.6144], ["Sr", 0.1296, 0.4693, 0.6768], ["Sr", 0.9333, 0.1094, 0.5498], ["O", 0.5017, 0.8201, 0.2453], ["O", 0.6347, 0.794, 0.8677], ["N", 0.2296, 0.3202, 0.7151], ["Sr", 0.5452, 0.4318, 0.4305], ["O", 0.4194, 0.5065, 0.5882], ["O", 0.4958, 0.1865, 0.4894], ["Sr", 0.504, 0.5204, 0.2265], ["Sr", 0.7541, 0.898, 0.2136], ["O", 0.2209, 0.43, 0.843], ["O", 0.7584, 0.8935, 0.4988], ["Sr", 0.3679, 0.6484, 0.8911], ["Sr", 0.1223, 0.347, 0.4429], ["H", 0.4778, 0.2842, 0.1788], ["H", 0.2091, 0.4492, 0.216], ["H", 0.9922, 0.1455, 0.1687], ["H", 0.1347, 0.7882, 0.2048], ["H", 0.5046, 0.4729, 0.9306], ["H", 0.8202, 0.2288, 0.8899], ["H", 0.3776, 0.0555, 0.9092], ["H", 0.904, 0.7476, 0.9128]]}, "structure_after_r2scan": {"lattice_angstrom": [[10.97, 0.0, 0.0], [-5.485, 9.5, 0.0], [0.0, 0.0, 27.886]], "sites_fractional": [["W", 0.1493, 0.6122, 0.0411], ["S", 0.8202, 0.2938, 0.9858], ["S", 0.8228, 0.292, 0.0947], ["W", 0.3358, 0.9799, 0.0412], ["S", 0.9893, 0.6306, 0.9852], ["S", 0.9888, 0.6293, 0.0978], ["W", 0.1589, 0.1295, 0.0411], ["S", 0.8216, 0.7947, 0.9858], ["S", 0.8228, 0.7974, 0.0982], ["W", 0.3172, 0.462, 0.042], ["S", 0.9906, 0.1315, 0.9845], ["S", 0.9894, 0.1342, 0.0937], ["W", 0.4927, 0.7995, 0.0424], ["S", 0.1628, 0.4643, 0.9801], ["S", 0.1582, 0.4612, 0.1017], ["W", 0.4888, 0.2938, 0.0413], ["S", 0.1586, 0.9634, 0.9851], ["S", 0.1596, 0.9654, 0.0979], ["W", 0.6557, 0.6303, 0.0423], ["S", 0.3214, 0.2958, 0.9851], ["S", 0.322, 0.2953, 0.0988], ["W", 0.8186, 0.9602, 0.041], ["S", 0.4882, 0.6309, 0.987], ["S", 0.4879, 0.6293, 0.0989], ["W", 0.6427, 0.1212, 0.0409], ["S", 0.3203, 0.7954, 0.987], ["S", 0.3163, 0.7934, 0.0955], ["W", 0.824, 0.4653, 0.041], ["S", 0.4918, 0.1358, 0.9815], ["S", 0.4928, 0.1373, 0.1013], ["W", 0.9901, 0.7978, 0.0418], ["S", 0.6556, 0.4639, 0.9852], ["S", 0.656, 0.4621, 0.0979], ["W", 0.0053, 0.3127, 0.0397], ["S", 0.6534, 0.9608, 0.9845], ["S", 0.6563, 0.9625, 0.0993], ["N", 0.1943, 0.8402, 0.2375], ["Si", 0.5941, 0.7951, 0.8175], ["O", 0.0714, 0.6871, 0.6814], ["N", 0.844, 0.3823, 0.2724], ["Sr", 0.6106, 0.1379, 0.4225], ["O", 0.3881, 0.6575, 0.6922], ["O", 0.3592, 0.847, 0.5664], ["Sr", 0.838, 0.975, 0.882], ["Sr", 0.9913, 0.2461, 0.2706], ["Sr", 0.3742, 0.8417, 0.7366], ["Sr", 0.424, 0.9276, 0.1929], ["N", 0.7207, 0.958, 0.4059], ["Si", 0.0641, 0.6883, 0.7407], ["O", 0.7973, 0.1471, 0.4819], ["O", 0.1748, 0.1287, 0.2975], ["Sr", 0.8327, 0.4079, 0.5032], ["O", 0.7364, 0.2855, 0.5775], ["Sr", 0.9422, 0.6777, 0.4103], ["Si", 0.5671, 0.7978, 0.4112], ["O", 0.8834, 0.3331, 0.706], ["N", 0.4907, 0.2804, 0.2123], ["O", 0.4751, 0.1251, 0.7427], ["O", 0.4166, 0.4611, 0.887], ["O", 0.7249, 0.9701, 0.6056], ["Sr", 0.5368, 0.3389, 0.5654], ["O", 0.7194, 0.3766, 0.3932], ["Sr", 0.1416, 0.1599, 0.6501], ["O", 0.4774, 0.7652, 0.3598], ["Sr", 0.9399, 0.6603, 0.2726], ["O", 0.7217, 0.6003, 0.6652], ["O", 0.9662, 0.0063, 0.7103], ["O", 0.5994, 0.6646, 0.7893], ["O", 0.4415, 0.7855, 0.8102], ["Sr", 0.8281, 0.8457, 0.6487], ["Sr", 0.9685, 0.0389, 0.3601], ["O", 0.4698, 0.8046, 0.4557], ["O", 0.8149, 0.1875, 0.8656], ["O", 0.999, 0.6381, 0.5623], ["O", 0.3077, 0.2887, 0.4198], ["Sr", 0.7337, 0.1634, 0.6494], ["O", 0.4372, 0.0314, 0.359], ["Sr", 0.2885, 0.8014, 0.4063], ["O", 0.9851, 0.0785, 0.4549], ["Sr", 0.5981, 0.3051, 0.3109], ["O", 0.2551, 0.454, 0.2505], ["O", 0.0116, 0.9453, 0.5888], ["Sr", 0.9736, 0.188, 0.7674], ["O", 0.1541, 0.8505, 0.7623], ["Sr", 0.2501, 0.105, 0.4771], ["O", 0.3532, 0.1041, 0.8608], ["O", 0.1444, 0.6045, 0.7587], ["Sr", 0.2929, 0.6764, 0.287], ["Sr", 0.7453, 0.3445, 0.1944], ["N", 0.5016, 0.1642, 0.2266], ["Sr", 0.8762, 0.8314, 0.7729], ["O", 0.1332, 0.3504, 0.599], ["Sr", 0.7136, 0.4068, 0.7353], ["Sr", 0.8609, 0.5145, 0.6299], ["O", 0.1268, 0.8441, 0.4609], ["Sr", 0.205, 0.2434, 0.8745], ["O", 0.7506, 0.6876, 0.2388], ["Si", 0.4512, 0.1195, 0.6838], ["Sr", 0.2306, 0.1047, 0.7573], ["O", 0.2664, 0.4889, 0.5163], ["Sr", 0.5796, 0.0423, 0.5376], ["Sr", 0.6519, 0.5475, 0.8553], ["O", 0.9325, 0.7998, 0.3433], ["Sr", 0.9196, 0.7801, 0.5219], ["O", 0.2749, 0.2594, 0.5485], ["Sr", 0.5851, 0.136, 0.8271], ["Sr", 0.5455, 0.6633, 0.5094], ["Sr", 0.1383, 0.8636, 0.8529], ["O", 0.6896, 0.3741, 0.8194], ["O", 0.0061, 0.1164, 0.2008], ["O", 0.6907, 0.541, 0.509], ["O", 0.0612, 0.2997, 0.3569], ["O", 0.2875, 0.0659, 0.6714], ["O", 0.9094, 0.6229, 0.7642], ["O", 0.1242, 0.6821, 0.3428], ["O", 0.1219, 0.6593, 0.8801], ["O", 0.8181, 0.0032, 0.2913], ["Si", 0.2714, 0.403, 0.5636], ["Sr", 0.2948, 0.3464, 0.3377], ["Sr", 0.4735, 0.4913, 0.676], ["Sr", 0.3211, 0.5252, 0.7757], ["Sr", 0.6066, 0.9885, 0.3122], ["Sr", 0.2169, 0.099, 0.2177], ["Sr", 0.1922, 0.6732, 0.5126], ["O", 0.5957, 0.6667, 0.4205], ["O", 0.4842, 0.9967, 0.664], ["Sr", 0.2061, 0.9405, 0.3203], ["O", 0.5321, 0.4793, 0.3097], ["Sr", 0.6891, 0.7241, 0.3248], ["O", 0.0468, 0.0465, 0.8236], ["Sr", 0.4799, 0.7896, 0.6223], ["Si", 0.8129, 0.0139, 0.4589], ["O", 0.5566, 0.2739, 0.6609], ["Sr", 0.9713, 0.4711, 0.8312], ["Sr", 0.9525, 0.4329, 0.3615], ["O", 0.8844, 0.7647, 0.8711], ["O", 0.0373, 0.5198, 0.4457], ["O", 0.7276, 0.945, 0.7997], ["Sr", 0.1798, 0.8596, 0.6148], ["Sr", 0.1339, 0.4768, 0.6792], ["Sr", 0.9337, 0.1028, 0.555], ["O", 0.5179, 0.8256, 0.244], ["O", 0.6074, 0.7759, 0.875], ["N", 0.2317, 0.3221, 0.7204], ["Sr", 0.5546, 0.4258, 0.4339], ["O", 0.4244, 0.5112, 0.5901], ["O", 0.511, 0.1941, 0.491], ["Sr", 0.5117, 0.5198, 0.2279], ["Sr", 0.7701, 0.8989, 0.2144], ["O", 0.1489, 0.3959, 0.835], ["O", 0.7627, 0.895, 0.5019], ["Sr", 0.3213, 0.638, 0.8861], ["Sr", 0.1261, 0.3425, 0.4452], ["H", 0.4967, 0.2886, 0.1747], ["H", 0.2216, 0.4476, 0.218], ["H", 0.0138, 0.1507, 0.1684], ["H", 0.1474, 0.792, 0.2055], ["H", 0.4556, 0.4904, 0.9188], ["H", 0.8322, 0.2366, 0.8958], ["H", 0.3863, 0.1216, 0.8936], ["H", 0.8999, 0.7221, 0.8991]]}, "definitions": "The barrier for holes is the channel's valence edge less the insulator's, and that for electrons is the insulator's conduction edge less the channel's. By our own rule, the glass's valence edge passes over one filled level for every 20 anions, which in oxides usually puts it 0.2 to 0.7 eV under the highest, and with nitrogen can put it further. Its conduction edge passes over up to as many empty levels that are spread over fewer than ten atoms.", "notes_on_the_results": {"why_null": "Most of this design's stacks have no gap, so charge can cross their interfaces and pin the line-up. The mean barriers are left null, as are those of each stack with no gap."}, "run_times": ["r²SCAN and HSE06 on the channel in our DFT code, 2 runs (3 to 12 atoms): 22 to 28 s each on 16 vCPUs (AMD EPYC, Intel Xeon).", "melt, quench and vibrations of the glass with PET-MAD, 6 runs (102 atoms): 2,215 to 2,663 s each on 4 vCPUs (AMD EPYC).", "r²SCAN relaxation of the glass in our DFT code, 5 runs (102 atoms): 178 to 888 s each on 16 vCPUs (AMD EPYC, Intel Xeon).", "levels of the glass in our DFT code, once with HSE06 and twice with dielectric-dependent PBE0, 5 runs (102 atoms): 378 to 586 s each on 16 vCPUs (AMD EPYC, Intel Xeon).", "r²SCAN relaxation of the glass in our DFT code, with no result: 641 s on 16 vCPUs (AMD EPYC).", "melt and quench of the film with PET-MAD, 16 runs (125 atoms): 1,751 to 2,594 s each on 4 vCPUs (AMD EPYC).", "relaxation of the sheet on the film with PET-MAD and D3, 16 runs (161 atoms): 197 to 983 s each on 4 vCPUs (AMD EPYC, Intel Xeon).", "r²SCAN+rVV10 relaxation of the stack in our DFT code, 16 runs (161 atoms): 87 to 239 s each on 16 vCPUs (AMD EPYC, Intel Xeon)."]}